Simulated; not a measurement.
{"material": "amorphous SiO₂/largely crystalline HfO₂ with an oxide layer of 50% Al and 50% Mg", "family": "dipole layers between amorphous silica and largely crystalline hafnia", "design": {"dopant": "Al", "codopant": "Mg", "share": 50}, "added_cations_1e14_per_cm2": {"Al": 3.63, "Mg": 3.63}, "method": "Learned potentials made this structure. NEP89 quenched the two films, and PET-MAD relaxed them, and then, with every mass set to 25 u, melted the middle of the stack at 5000 K, held it at 3200 K for 4.5 ps, cooled it to 1400 K in 9 ps and then to 100 K, and relaxed it. r²SCAN at 500 eV (PAW, Γ point, dipole correction) then relaxed it for up to 12 steps, towards 0.12 eV/Å. Atoms tagged 0 stayed where the potentials put them, and those tagged 2 moved as one body. The undoped stacks' and crystalline oxides' values were calculated beforehand in the DFT code, with the same PAW files. A threshold shift is the vacuum step of a blank, which is the same stack with a layer of HfO₂, less this stack's.", "check_against_measurements": "This method missed its check: for six elements, differences between mean shifts were 0.32 V off, where 0.25 was allowed and predicting no change gives 0.44. That supports a large change's direction, and not its size. The other quantities are unchecked. Measured with Al alone, in other stacks: +40 mV for each 10¹⁴/cm² (Suarez-Segovia et al., IEEE Electron Device Letters), and +0.12 V for 0.56 nm of its oxide (Zheng et al., IEEE Transactions on Electron Devices, 2022).", "limits": "There is no silicon channel, gate metal or fixed charge, and the layer was put at the interface by hand. The potentials have no explicit long-range electrostatics. PET-MAD's energies favour large dipoles more than r²SCAN's do, so it probably exaggerates differences between layers. The slab's free faces can set its gap. The melt's height is fixed by an assumed volume for each oxide, which the added thickness mostly repeats.", "note": "This is one small glass. Its step scatters from glass to glass by 0.6 to 1.2 V, depending on the layer, so only the mean of many is a prediction. A state's shares are as the DFT code divides it among the atoms, and another division would give other shares.", "zero_of_the_shifts": "The blank only adds HfO₂ to HfO₂, which should shift nothing, yet its vacuum step lies 0.26 ± 0.05 V from that of the stack with no layer, for an unknown cause. So the zero of these shifts is unsure by about that much, and those from the blank were mostly more negative than the measured ones.", "threshold_shift_of_all_cells_V": {"mean": -0.264, "standard_error": 0.083, "cells": 128, "mean_from_the_stack_with_no_layer": 0.0}, "r2SCAN": {"vacuum_step_hafnia_less_silica_eV": -1.725, "slab_gap_eV": 4.449, "highest_filled_state_shares": {"O": 0.94, "Si": 0.01, "Hf": 0.04, "Al": 0.0, "Mg": 0.01}, "lowest_empty_state_shares": {"O": 0.39, "Si": 0.0, "Hf": 0.61, "Al": 0.0, "Mg": 0.0}, "threshold_shift_V": 0.458, "largest_force_left_eV_per_angstrom": 0.09, "dopants": {"Al": {"effective_coordination_number": 4.68, "oxygen_bond_angstrom": 1.843, "share_of_its_oxygens_on_Si": 0.24, "share_of_its_oxygens_on_Hf": 0.81}, "Mg": {"effective_coordination_number": 4.36, "oxygen_bond_angstrom": 2.025, "share_of_its_oxygens_on_Si": 0.36, "share_of_its_oxygens_on_Hf": 0.71}}, "Si_O_Si_bridges": 42, "oxygens_on_one_Si": 12, "O_O_bonds": 0}, "structure_from_the_learned_potentials": {"cell_angstrom": [10.5, 10.5, 28.0], "elements": "O O Si O O O O O O Si Si O Si Si Si O O O Si O O O Si O O O Si Si O O Si O O O Si O Si O O Si O O O O O Si O Si O Si Si O O Si Si Si O O O O O Si O O O O Si Si O O O O Hf O O Hf Hf O O Hf O O O Hf O O O O O O O O O Hf O O O Hf Hf O O Hf O Hf O O Hf O Hf O Hf O O O Hf O Hf Hf O O O O O Hf Hf O Hf Hf Hf Hf O O O O O O Hf O O O O Hf O O Al O Mg O O Al Al Al Mg Mg Mg O O O O O O O", "tags": "011110111000001011111011111000010110111000100010011000110110111011010101211221211111222112112222112221111222212121111222221121121111112211222222111111111111111111", "positions_angstrom": [[4.499, 5.243, 7.902], [1.718, 2.667, 9.841], [4.36, 3.245, 14.782], [7.722, 2.084, 14.546], [5.118, 8.703, 11.731], [5.368, 9.921, 7.732], [5.445, 2.942, 13.617], [8.649, 0.297, 11.065], [0.525, 4.564, 13.994], [0.792, 3.009, 8.552], [7.914, 2.068, 6.278], [8.447, 5.785, 8.411], [2.76, 0.124, 5.538], [0.438, 2.083, 5.767], [7.958, 5.927, 9.926], [2.792, 8.955, 5.124], [1.846, 5.44, 12.008], [8.314, 7.366, 10.576], [0.82, 5.93, 13.155], [8.827, 4.917, 10.809], [0.797, 0.629, 11.27], [0.823, 3.657, 5.383], [4.696, 8.101, 13.209], [6.231, 0.834, 9.75], [10.148, 8.908, 11.901], [7.693, 2.675, 10.783], [1.174, 2.209, 11.331], [3.788, 9.513, 7.925], [1.086, 4.467, 7.833], [6.609, 2.054, 5.273], [2.963, 7.455, 5.955], [4.992, 7.444, 9.427], [4.731, 3.863, 5.648], [3.186, 4.381, 14.626], [4.959, 5.817, 9.367], [4.02, 1.155, 5.119], [3.199, 6.176, 11.605], [2.858, 7.616, 10.934], [5.574, 0.514, 14.765], [8.201, 5.135, 6.954], [9.337, 1.757, 5.525], [6.716, 5.608, 6.385], [10.232, 2.929, 11.676], [8.079, 3.522, 6.982], [2.84, 0.066, 7.157], [6.01, 0.874, 8.147], [6.43, 5.406, 9.879], [5.057, 2.26, 5.805], [9.622, 5.495, 6.184], [9.126, 3.372, 10.592], [7.268, 1.133, 10.964], [3.342, 8.028, 7.432], [1.396, 0.926, 5.077], [5.08, 5.308, 6.372], [4.169, 8.434, 10.43], [9.065, 7.707, 11.991], [7.493, 1.018, 7.468], [2.112, 2.557, 12.56], [5.692, 7.892, 14.459], [1.676, 6.366, 5.972], [3.936, 5.26, 10.496], [6.358, 1.557, 13.82], [9.769, 3.061, 9.144], [4.261, 6.503, 5.574], [3.614, 9.657, 9.543], [1.484, 6.975, 14.191], [0.707, 5.04, 6.321], [9.977, 0.012, 11.993], [0.707, 1.94, 7.349], [4.116, 6.572, 12.912], [5.08, 1.998, 7.418], [6.505, 0.91, 12.36], [9.011, 4.665, 21.384], [5.51, 10.108, 19.271], [1.243, 7.23, 16.815], [3.76, 2.078, 22.489], [7.26, 2.079, 22.491], [2.13, 0.06, 19.058], [5.509, 6.027, 22.864], [3.638, 0.033, 15.096], [9.015, 3.233, 16.385], [8.969, 7.367, 18.392], [8.922, 10.057, 19.334], [9.657, 1.598, 15.265], [0.256, 8.801, 21.108], [9.012, 3.222, 22.913], [3.759, 8.8, 21.105], [0.179, 4.952, 17.27], [8.815, 2.114, 18.893], [3.764, 6.079, 20.906], [5.818, 2.082, 18.514], [3.855, 7.714, 17.085], [7.254, 8.799, 21.106], [9.004, 9.913, 21.391], [7.258, 6.08, 20.906], [9.005, 0.779, 22.863], [1.973, 4.944, 19.19], [2.186, 8.925, 17.589], [5.507, 9.917, 21.394], [7.264, 3.55, 21.097], [2.009, 3.22, 22.907], [0.052, 0.703, 18.745], [0.254, 9.212, 18.035], [1.949, 3.801, 17.406], [9.077, 4.913, 19.237], [0.26, 6.081, 20.904], [5.512, 4.667, 21.382], [5.508, 0.782, 22.87], [0.256, 7.324, 22.494], [7.318, 9.819, 17.391], [3.758, 7.325, 22.494], [3.521, 2.714, 17.979], [9.004, 8.468, 22.918], [5.232, 4.824, 19.242], [0.347, 6.516, 18.648], [2.127, 7.556, 19.196], [7.29, 6.114, 18.656], [0.258, 2.077, 22.488], [2.007, 6.025, 22.86], [3.762, 3.549, 21.095], [2.008, 0.778, 22.861], [0.256, 0.83, 20.904], [4.069, 10.266, 17.142], [7.338, 0.815, 18.82], [7.254, 7.324, 22.495], [9.163, 8.372, 15.763], [7.607, 7.361, 14.938], [2.007, 9.912, 21.389], [5.614, 8.691, 17.608], [3.73, 6.301, 18.796], [5.564, 7.375, 19.086], [9.608, 0.482, 16.843], [0.647, 2.594, 18.334], [6.993, 4.519, 17.546], [3.765, 0.83, 20.906], [2.007, 8.468, 22.916], [4.004, 1.003, 18.819], [1.835, 9.783, 15.764], [7.255, 0.83, 20.907], [0.26, 3.55, 21.093], [5.505, 8.471, 22.923], [2.011, 4.664, 21.382], [9.008, 6.027, 22.862], [5.51, 3.224, 22.909], [9.514, 3.562, 18.098], [8.116, 5.485, 14.938], [7.26, 3.842, 15.665], [3.304, 1.979, 14.838], [9.961, 6.473, 12.539], [1.816, 3.263, 14.114], [9.027, 9.026, 17.455], [5.361, 3.691, 17.845], [0.546, 8.361, 15.199], [2.862, 6.38, 15.583], [9.846, 4.811, 15.498], [3.436, 5.197, 17.113], [5.315, 3.447, 16.06], [9.912, 0.523, 13.55], [7.979, 8.025, 13.106], [0.94, 2.641, 15.551], [6.801, 7.236, 16.896], [3.562, 9.126, 13.745]]}, "structure_after_r2SCAN": {"cell_angstrom": [10.5, 10.5, 28.0], "elements": "O O Si O O O O O O Si Si O Si Si Si O O O Si O O O Si O O O Si Si O O Si O O O Si O Si O O Si O O O O O Si O Si O Si Si O O Si Si Si O O O O O Si O O O O Si Si O O O O Hf O O Hf Hf O O Hf O O O Hf O O O O O O O O O Hf O O O Hf Hf O O Hf O Hf O O Hf O Hf O Hf O O O Hf O Hf Hf O O O O O Hf Hf O Hf Hf Hf Hf O O O O O O Hf O O O O Hf O O Al O Mg O O Al Al Al Mg Mg Mg O O O O O O O", "tags": "011110111000001011111011111000010110111000100010011000110110111011010101211221211111222112112222112221111222212121111222221121121111112211222222111111111111111111", "positions_angstrom": [[4.499, 5.243, 7.902], [1.64, 2.541, 9.86], [3.937, 3.02, 14.8], [7.284, 1.815, 14.622], [4.807, 8.659, 11.844], [5.368, 9.921, 7.732], [5.032, 2.733, 13.643], [8.458, 0.196, 11.097], [0.196, 4.378, 13.939], [0.792, 3.009, 8.552], [7.914, 2.068, 6.278], [8.447, 5.785, 8.411], [2.76, 0.124, 5.538], [0.438, 2.083, 5.767], [7.876, 5.87, 9.908], [2.792, 8.955, 5.124], [1.547, 5.384, 11.925], [8.14, 7.302, 10.616], [0.541, 5.761, 13.142], [8.754, 4.86, 10.785], [0.604, 0.472, 11.292], [0.823, 3.657, 5.383], [4.314, 7.98, 13.26], [6.134, 0.821, 9.742], [9.854, 8.803, 12.105], [7.618, 2.617, 10.752], [1.029, 2.049, 11.315], [3.788, 9.513, 7.925], [1.086, 4.467, 7.833], [6.609, 2.054, 5.273], [2.963, 7.455, 5.955], [4.901, 7.388, 9.532], [4.731, 3.863, 5.648], [2.815, 4.188, 14.602], [4.87, 5.768, 9.4], [4.02, 1.155, 5.119], [2.938, 6.085, 11.535], [2.65, 7.532, 10.847], [5.096, 0.279, 14.647], [8.201, 5.135, 6.954], [9.337, 1.757, 5.525], [6.716, 5.608, 6.385], [10.11, 2.81, 11.629], [8.079, 3.522, 6.982], [2.84, 0.066, 7.157], [6.01, 0.874, 8.147], [6.353, 5.33, 9.858], [5.057, 2.26, 5.805], [9.622, 5.495, 6.184], [9.049, 3.317, 10.538], [7.128, 1.103, 10.979], [3.342, 8.028, 7.432], [1.396, 0.926, 5.077], [5.08, 5.308, 6.372], [3.993, 8.375, 10.459], [8.766, 7.599, 12.09], [7.493, 1.018, 7.468], [1.912, 2.388, 12.588], [5.267, 7.774, 14.557], [1.676, 6.366, 5.972], [3.777, 5.193, 10.468], [5.951, 1.355, 13.804], [9.746, 3.075, 9.106], [4.261, 6.503, 5.574], [3.555, 9.618, 9.539], [1.196, 6.76, 14.221], [0.707, 5.04, 6.321], [9.764, -0.084, 12.035], [0.707, 1.94, 7.349], [3.816, 6.448, 12.875], [5.08, 1.998, 7.418], [6.277, 0.873, 12.317], [8.494, 4.331, 21.399], [5.011, 9.774, 19.282], [0.75, 6.945, 16.822], [3.242, 1.744, 22.505], [6.742, 1.745, 22.507], [1.639, -0.247, 19.058], [4.991, 5.693, 22.88], [3.184, -0.189, 15.118], [8.578, 2.994, 16.399], [8.482, 7.054, 18.429], [8.42, 9.734, 19.344], [9.225, 1.378, 15.319], [-0.262, 8.468, 21.123], [8.495, 2.889, 22.929], [3.242, 8.467, 21.12], [-0.293, 4.667, 17.297], [8.307, 1.793, 18.888], [3.246, 5.745, 20.921], [5.324, 1.751, 18.531], [3.361, 7.4, 17.102], [6.736, 8.466, 21.122], [8.487, 9.58, 21.406], [6.74, 5.747, 20.921], [8.488, 0.445, 22.879], [1.47, 4.631, 19.22], [1.693, 8.628, 17.593], [4.99, 9.583, 21.409], [6.746, 3.217, 21.113], [1.491, 2.886, 22.923], [-0.446, 0.395, 18.761], [-0.236, 8.909, 18.064], [1.45, 3.478, 17.41], [8.586, 4.593, 19.264], [-0.258, 5.747, 20.92], [4.995, 4.333, 21.398], [4.991, 0.448, 22.886], [-0.261, 6.99, 22.509], [6.841, 9.484, 17.401], [3.24, 6.991, 22.509], [3.033, 2.406, 18.025], [8.486, 8.135, 22.934], [4.718, 4.493, 19.261], [-0.131, 6.209, 18.666], [1.637, 7.254, 19.21], [6.804, 5.797, 18.675], [-0.26, 1.744, 22.503], [1.49, 5.691, 22.876], [3.244, 3.215, 21.111], [1.49, 0.444, 22.876], [-0.262, 0.496, 20.92], [3.621, 9.97, 17.134], [6.836, 0.48, 18.834], [6.737, 6.991, 22.51], [8.721, 8.069, 15.798], [7.171, 7.101, 14.953], [1.49, 9.578, 21.404], [5.132, 8.346, 17.598], [3.223, 5.979, 18.82], [5.068, 7.051, 19.091], [9.145, 0.196, 16.84], [0.143, 2.285, 18.351], [6.529, 4.181, 17.61], [3.248, 0.496, 20.922], [1.49, 8.134, 22.932], [3.512, 0.679, 18.829], [1.372, 9.524, 15.788], [6.738, 0.497, 20.923], [-0.258, 3.216, 21.109], [4.987, 8.138, 22.938], [1.494, 4.33, 21.398], [8.491, 5.693, 22.878], [4.993, 2.891, 22.924], [9.021, 3.259, 18.126], [7.689, 5.226, 14.949], [6.821, 3.598, 15.71], [2.856, 1.778, 14.922], [9.644, 6.364, 12.665], [1.438, 3.055, 14.122], [8.547, 8.707, 17.494], [4.88, 3.358, 17.882], [0.109, 8.08, 15.192], [2.457, 6.111, 15.631], [9.456, 4.556, 15.461], [2.914, 4.886, 17.139], [4.865, 3.192, 16.097], [9.662, 0.489, 13.562], [7.596, 7.825, 13.146], [0.508, 2.502, 15.579], [6.336, 6.894, 16.906], [3.098, 8.925, 13.76]]}, "run_times": ["melt and quench of 2 cells with the learned potential PET-MAD, 64 runs (162 atoms): 2,383 to 5,736 s each on 4 vCPUs (AMD EPYC, Intel Xeon).", "r²SCAN relaxation, 128 runs (162 atoms): 90 to 1,083 s each on 16 vCPUs (AMD EPYC, Intel Xeon).", "HSE06 single point, 4 runs (162 atoms): 473 to 665 s each on 16 vCPUs (AMD EPYC, Intel Xeon)."]}